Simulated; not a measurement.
{"formula": "Y2Ir12P7", "space_group": "P-3", "property": "Bader charges", "method": {"name": "r²SCAN, with Bader's analysis of the density", "program": "our DFT code", "known_error": "In our tests on over 100 crystals, our DFT code's and VASP's mean charges of an element differed by 0.01 e in the median, and by about 0.3 e at most, in perchlorates, where our DFT code's match a calculation with all the electrons."}, "notes": ["Sites are numbered by element in the order of the structure's list, and are given only where an element's atoms differ by 0.05 e or more.", "A Bader charge is not an oxidation state: in a salt it's usually smaller, and in an alloy it also counts how the atoms share the space.", "Our own script averages the atoms' charges, and gives any maximum of the density on a bond between two like atoms of a non-metal or metalloid to those atoms.", "Electrons between the atoms, as in an electride, count as an atom's unless the density has a maximum there.", "The values leave out spin–orbit coupling."], "structure": {"cell": {"a": 9.541, "c": 3.939}, "sites": [["Y", "2d", "1/3", "2/3", 0.251], ["Ir", "6g", 0.071, 0.4552, 0.7533], ["Ir", "6g", 0.1039, 0.2616, 0.2604], ["P", "1a", 0, 0, 0], ["P", "6g", 0.1252, 0.7171, 0.7442]], "relaxed_in": "r²SCAN", "starting_structure": "a calculated one from the Alexandria database"}, "values": {"mean_charges_e": {"Y": 1.83, "Ir": -0.34, "P": 0.05}, "charges_of_unlike_sites_e": {"Ir1": -0.47, "Ir2": -0.2, "P1": 0.13, "P2": 0.04}, "mean_basin_volumes_Å3": {"Y": 13.2, "Ir": 16.7, "P": 11.9}}, "ground_state": {"method": "r²SCAN", "program": "our DFT code", "energy_above_hull_meV_per_atom": 29, "magnetic_order": "none"}, "run_times": {"this_property": ["Our DFT code, r²SCAN single point with Bader charges (21 atoms, 375 k-points): 32 s on 16 vCPUs (AMD EPYC)."]}}